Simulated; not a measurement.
{"what": "The passage of one V atom through monolayer 1H-WS₂ with no defect.", "series": ["Metals through monolayer 1H-WS₂ with no defect (the metal changes)", "V through openings in monolayer 1H-WS₂ (the opening changes)", "V through sheets with no defect (the sheet changes)"], "method": "Plane-wave PAW DFT in our DFT code, with a smooth cutoff about 390 eV, Gaussian smearing of 0.01 eV, a dipole correction and a search for lower electronic states at each minimum and top. Structures, and every value that names no other method, are from r²SCAN+rVV10 on Γ alone, at its own lattice constant. The values of HSE06+rVV10, rev-vdW-DF2, RPBE are single points at those structures, and not their own minima or saddles. HSE06's rVV10 has our DFT code's own fitted damping. RPBE has no dispersion. Each value under energies includes the change that r²SCAN+rVV10 gave on a Γ-centred 3×3 k-mesh. The periodic cell is neutral, with one guest, and the sheet free-standing, with no substrate, metal film or field. Energies are static, with no zero-point or thermal terms, and with collinear spin and no spin–orbit coupling.", "search": "The learned potential PET-MAD-S 1.6 proposed the structures: it dropped the atom on up to ten spots of each face (or of one, where they're alike) and put it at 16 random places in the sheet, all within 2.4 Å of the cell's middle, and relaxed 5 ways through, of which 1 had its minima relaxed in DFT. The minima and tops given here were then relaxed in r²SCAN+rVV10, with every atom free and the cell fixed, the tops by a climbing elastic band. The atom was also dropped on any of the usual sites that those lacked in r²SCAN+rVV10 itself. The path is the lowest over all those hops, which may be joined through copies by symmetry. Hops that looked far lower than the highest weren't climbed. No path was tried on which the atom stays behind in place of one of the sheet's, so a lower route may exist.", "lab_check": "The barriers are unchecked, as we found no measured one for a metal's passage through a known opening. Against related measurements, mostly on supported sheets or bulk crystals, r²SCAN+rVV10 missed two of our marks. Taking a top under the free atom's energy plus 0.3 eV as passable, it gave 4 of 5 reported outcomes (3 of them inferred with DFT's help), but not the only one that was blocked, Au at bilayer silica. For K on graphene it gave a binding 46% (0.46 eV) stronger, and a height just over 7% lower, than those on graphite, against marks of 25% and 7%. It met our marks on 6 bond lengths in graphene's holes (1.2% off on average; 4 are EXAFS fits of N-doped carbon powders) and on adatoms' sites and magnetism (5 of 6 right, but not Co's site).", "known_errors": "The search can miss a lower path or minimum. A second one, with other random starts and twice the effort, moved 5 of 58 random cases' barriers by over 0.1 eV: one down by 0.4 eV (53%), and four up by 8 to 14%. Another learned potential led DFT to a barrier over 0.1 eV lower in 2 of 27 (by 4 to 5%), and to such a deeper minimum in 1 of 28 (by 7% of its binding). Cells about twice as large moved 10 barriers by 0.05 eV on average (1.5% of their mean, but 45% of the smallest), and their binding energies by up to 7%, though the cases that depend most on the k-mesh weren't among them. In 4 cases VASP, on the same structures, differed by up to 0.02 eV in the barrier (at most 8%) and up to 0.13 eV in the binding energy (29% of that one).", "definitions": "A minimum counts if the guest has pulled none of the sheet's atoms from its place, or else only where no other was found. A landing is the lowest such one that an atom dropped from that side relaxed into, which can lie within the sheet, or at which the proposed paths stopped at over 2.1 Å from the middle on that side, if the way from there has the same top. A barrier is the path's top over that landing, so it leaves out the energy to get away again afterwards. The binding energy is the free atom's and the empty sheet's, less that of the deepest minimum that counts, which needn't lie on the path. A height is over the sheet's middle plane, as that lies about the atom. The solid metal is bcc V.", "empty_sheet": {"cell": "W27S54", "unstrained_lattice_constant_A": 3.17, "faces_are_alike": true, "widest_straight_channel_radius_to_the_nuclei_A": 1.83, "cell_moment_muB": {"r²SCAN+rVV10": 0.0, "HSE06+rVV10": 0.0, "rev-vdW-DF2": 0.0, "RPBE": 0.0}, "highest_filled_and_lowest_empty_level_from_the_upper_vacuum_eV": {"r²SCAN+rVV10": [-5.95, -3.98], "HSE06+rVV10": [-6.19, -3.83]}}, "free_atom_moment_muB": {"r²SCAN+rVV10": 5.0, "HSE06+rVV10": 5.0, "rev-vdW-DF2": 5.0, "RPBE": 5.0}, "outcome": "In r²SCAN+rVV10 the cell's moment is 5 μB at the upper landing and 1 at the top, so the barrier assumes that the spin changes freely on the way.", "energies": {"barrier_from_above_eV": {"r²SCAN+rVV10": 3.14, "HSE06+rVV10": 3.25, "rev-vdW-DF2": 2.79, "RPBE": 3.17}, "binding_energy_eV": {"r²SCAN+rVV10": 1.94, "HSE06+rVV10": 1.52, "rev-vdW-DF2": 2.2, "RPBE": 1.55}, "top_over_the_free_atom_eV": {"r²SCAN+rVV10": 1.2, "HSE06+rVV10": 1.73, "rev-vdW-DF2": 0.58, "RPBE": 1.63}, "deepest_minimum_over_the_solid_metal_eV": {"r²SCAN+rVV10": 2.97}, "top_over_the_solid_metal_eV": {"r²SCAN+rVV10": 6.11}}, "agreement": {"barrier_from_above": "The 4 functionals span 0.46 eV (15% of r²SCAN+rVV10's value), and agree on the sign.", "binding_energy": "The 4 functionals span 0.68 eV (35% of r²SCAN+rVV10's value), and agree on the sign.", "top_over_the_free_atom": "The 4 functionals span 1.15 eV (96% of r²SCAN+rVV10's value), and agree on the sign."}, "rates": {"about": "log₁₀ of the passages a second of an atom at the upper landing, by Arrhenius's law with an assumed, and not calculated, attempt frequency of 10¹³ per second. It leaves out getting away on the far side, and the atom's leaving by easier ways.", "at_100_C": {"r²SCAN+rVV10": -29.4, "HSE06+rVV10": -30.9, "rev-vdW-DF2": -24.7, "RPBE": -29.8, "spread_in_decades": 6.2}, "at_400_C": {"r²SCAN+rVV10": -10.5, "HSE06+rVV10": -11.3, "rev-vdW-DF2": -7.9, "RPBE": -10.7, "spread_in_decades": 3.4}}, "landing_from_above": {"height_A": 2.87, "nearest_neighbours_A": {"S": [2.31, 2.31, 2.31], "W": [2.87]}, "guest_hirshfeld_moment_muB": 3.27, "guest_bader_charge_e": 0.98, "largest_move_of_a_sheet_atom_A": 0.11, "cell_moment_muB": {"r²SCAN+rVV10": 5.0, "HSE06+rVV10": 5.0, "rev-vdW-DF2": 5.0, "RPBE": 5.0}, "highest_filled_and_lowest_empty_level_from_the_upper_vacuum_eV": {"r²SCAN+rVV10": [-4.29, -3.6], "HSE06+rVV10": [-4.49, -3.48]}}, "top_of_the_path": {"height_A": 0.57, "nearest_neighbours_A": {"S": [2.21, 2.3, 2.35, 2.38], "W": [2.29, 2.31, 2.5]}, "guest_hirshfeld_moment_muB": 0.36, "guest_bader_charge_e": 1.14, "sheet_bonds_opened": ["S–W from 2.41 to 3.56 Å"], "largest_move_of_a_sheet_atom_A": 0.69, "cell_moment_muB": {"r²SCAN+rVV10": 1.0, "HSE06+rVV10": 1.0, "rev-vdW-DF2": 1.0, "RPBE": 1.0}, "highest_filled_and_lowest_empty_level_from_the_upper_vacuum_eV": {"r²SCAN+rVV10": [-5.56, -4.95], "HSE06+rVV10": [-5.88, -4.71]}, "energy_of_bending_the_sheet_alone_eV": 6.02}, "lower_minimum_with_an_atom_of_the_sheet_out_of_its_place": {"under_the_deepest_that_counts_eV": 0.05, "height_A": 1.98, "from_the_axis_A": 1.0, "nearest_neighbours_A": {"S": [2.04, 2.45, 2.45], "W": [2.6, 2.6, 3.18]}, "sheet_bonds_opened": ["S–W from 2.41 to 3.80 Å", "S–W from 2.41 to 4.22 Å", "S–W from 2.41 to 4.22 Å"]}, "path": {"about": "From above to below, in r²SCAN+rVV10, without the finer mesh. Energies count from the landing from above, and the images' include the smearing's entropy.", "steps": [{"minimum_eV": 0.0, "height_A": 2.87, "nearest_neighbours_A": {"S": [2.31, 2.31, 2.31], "W": [2.87]}}, {"hop": "not climbed, as it looked far lower than the highest"}, {"minimum_eV": 0.54, "height_A": 2.89, "nearest_neighbours_A": {"S": [2.31, 2.31, 2.31]}}, {"hop": "not climbed, as it looked far lower than the highest"}, {"minimum_eV": -0.05, "height_A": 1.98, "nearest_neighbours_A": {"S": [2.04, 2.45, 2.45], "W": [2.6, 2.6, 3.18]}}, {"hop": "climbed", "top_eV": 3.08, "images_height_A": [1.98, 1.63, 1.31, 1.03, 0.57, 0.13, 0.0], "images_eV": [-0.05, 0.27, 1.44, 2.42, 3.08, 2.49, 2.36], "images_cell_moment_muB": [1.0, 1.0, 1.0, 1.0, 1.0, 1.0, 1.0]}, {"minimum_eV": 2.36, "height_A": 0.0, "nearest_neighbours_A": {"W": [2.3, 2.3, 2.3], "S": [2.37, 2.37, 2.37, 2.37, 2.37, 2.37]}}, {"hop": "a copy of another by symmetry", "top_eV": 3.08, "images_height_A": [-0.0, -0.13, -0.57, -1.03, -1.31, -1.63, -1.98], "images_eV": [2.36, 2.49, 3.08, 2.42, 1.44, 0.27, -0.05], "images_cell_moment_muB": [1.0, 1.0, 1.0, 1.0, 1.0, 1.0, 1.0]}, {"minimum_eV": -0.05, "height_A": -1.98, "nearest_neighbours_A": {"S": [2.04, 2.45, 2.45], "W": [2.6, 2.6, 3.18]}}, {"hop": "not climbed, as it looked far lower than the highest"}, {"minimum_eV": 0.54, "height_A": -2.89, "nearest_neighbours_A": {"S": [2.31, 2.31, 2.31]}}, {"hop": "not climbed, as it looked far lower than the highest"}, {"minimum_eV": 0.0, "height_A": -2.87, "nearest_neighbours_A": {"S": [2.31, 2.31, 2.31], "W": [2.87]}}]}, "structures": {"about": "Cartesian positions in Å, from r²SCAN+rVV10, of the guest and of 24 of the sheet's atoms about its way.", "cell": [[14.265, 8.236, 0.0], [-14.265, 8.236, 0.0], [0.0, 0.0, 17.0]], "empty": ["W 3.17 1.83 0.00", "W 0.00 1.83 0.00", "S 1.59 0.92 1.56", "S 1.59 0.92 -1.56", "S 0.00 3.66 1.56", "S 0.00 3.66 -1.56", "W -3.17 -3.66 0.00", "S -1.58 -4.58 1.56", "S -1.59 -4.58 -1.56", "W 0.00 -3.66 0.00", "S 1.58 -4.58 1.56", "S 1.58 -4.58 -1.56", "W -1.58 -0.92 0.00", "S 0.00 -1.83 1.56", "S 0.00 -1.83 -1.56", "W 3.17 -3.66 0.00", "W 1.59 -0.92 0.00", "S 3.17 -1.83 1.56", "S 3.17 -1.83 -1.56", "S -3.17 -1.83 1.56", "S -3.17 -1.83 -1.56", "W -3.17 1.83 0.00", "S -1.58 0.92 1.56", "S -1.58 0.92 -1.56"], "landing_from_above": ["V -1.58 -0.92 2.92", "W 3.17 1.83 0.00", "W 0.02 1.84 0.01", "S 1.60 0.92 1.58", "S 1.59 0.92 -1.56", "S 0.01 3.68 1.56", "S 0.00 3.65 -1.57", "W -3.17 -3.68 0.01", "S -1.58 -4.59 1.57", "S -1.58 -4.58 -1.56", "W 0.00 -3.68 0.01", "S 1.60 -4.59 1.56", "S 1.58 -4.57 -1.57", "W -1.59 -0.92 0.05", "S 0.08 -1.87 1.64", "S -0.02 -1.82 -1.52", "W 3.17 -3.66 0.00", "W 1.60 -0.90 0.01", "S 3.19 -1.83 1.56", "S 3.16 -1.83 -1.57", "S -3.24 -1.87 1.64", "S -3.15 -1.82 -1.52", "W -3.19 1.84 0.01", "S -1.59 1.00 1.64", "S -1.59 0.90 -1.52"], "top_of_the_path": ["V -0.06 -0.34 0.73", "W 3.18 1.82 0.08", "W -0.06 2.08 0.10", "S 1.65 0.93 1.73", "S 1.51 0.81 -1.27", "S -0.04 3.82 1.66", "S -0.01 3.73 -1.60", "W -3.23 -3.63 -0.03", "S -1.64 -4.54 1.61", "S -1.51 -4.49 -1.49", "W 0.05 -3.67 0.19", "S 1.69 -4.66 1.63", "S 1.59 -4.53 -1.47", "W -2.10 -0.90 -0.16", "S 0.46 -2.05 2.04", "S 0.01 -1.74 -1.20", "W 3.29 -3.71 0.06", "W 2.05 -1.13 0.21", "S 3.55 -1.98 1.75", "S 3.32 -1.92 -1.58", "S -3.39 -1.83 1.53", "S -3.39 -1.94 -1.81", "W -3.25 1.88 -0.07", "S -1.74 0.96 1.60", "S -1.61 1.03 -1.54"]}, "run_times": ["relaxation with r²SCAN+rVV10 in our DFT code (3 atoms): 5 s on 8 vCPUs (AMD EPYC).", "starting structures, relaxed by the learned potential PET-MAD-S 1.6 (81 atoms): 47 s on 4 vCPUs (AMD EPYC).", "r²SCAN+rVV10 relaxations in our DFT code, with searches for lower electronic states, 8 runs (81 to 82 atoms): 54 to 758 s each on 16 vCPUs (AMD EPYC, Intel Xeon).", "a search for resting places and paths, by the learned potential PET-MAD-S 1.6 (82 atoms): 2,173 s on 8 vCPUs (AMD EPYC).", "r²SCAN+rVV10 climbing elastic band in our DFT code, with a search for lower electronic states at its top (82 atoms): 995 s on 16 vCPUs (AMD EPYC).", "single points in our DFT code, with searches for lower electronic states, by r²SCAN+rVV10, rev-vdW-DF2, RPBE, 4 runs (1 to 82 atoms): 229 to 517 s each on 16 vCPUs (AMD EPYC, Intel Xeon).", "HSE06+rVV10 single point in our DFT code, started from r²SCAN+rVV10's, with searches for lower electronic states, 4 runs (1 to 82 atoms): 19 to 39 s each on one H200.", "single points in our DFT code, with searches for lower electronic states, by r²SCAN+rVV10 (81 atoms): 300 s on 16 vCPUs (Intel Xeon).", "r²SCAN+rVV10 relaxation of the solid metal in our DFT code (1 atoms): 21 s on 8 vCPUs (AMD EPYC)."]}